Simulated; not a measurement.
{"formula": "AlWO4", "space_group": "C2/m", "property": "core-level shift in X-ray photoemission", "of": {"line": "O 1s", "reference": "IrO₂, in space group 136"}, "method": {"name": "r²SCAN without a U or spin–orbit coupling, with a core electron taken out of one atom in a supercell of 72 atoms, and the valence electrons relaxed (ΔSCF). Our own script subtracts the reference crystal's result", "program": "VASP 6.6.1, with our DFT code and pydefect 0.10.1 for a charged supercell's images", "known_error": "In our tests on 16 lines of oxides with a gap, 11 shifts were 0.4 to 1.5 eV above the measured ones, by 1.1 on average, and the others, which were Ti's and those of the narrow-gap Bi₂O₂Se, were up to 0.8 below them."}, "notes": ["The hole leaves the supercell charged. The screening part includes a correction of +0.44 eV for its periodic images, with the electrons' permittivity of 4.1 to 6.8 that our DFT code gives in r²SCAN.", "Counted from the valence band's top, as the known error's measurements of such crystals are too, a shift tells as much of that top as of the atom's charge. Counted from the Fermi level, as most spectra are, the line would lie higher by up to that top's real distance from the conduction band. The top is r²SCAN's, whose error differs between kinds of state, so a small shift between two crystals with unlike tops may be the functional's.", "The sites of O are numbered as the structure lists them, and a value without a site is the mean over its atoms.", "A positive shift is a higher binding energy than the reference's. The initial-state part is from the level's depth in the ground state, and the screening part is positive where the hole is screened less well than in the reference. Satellites, vibrations and surfaces are left out.", "The level's depth is from the crystal's own cell, and the screening part from two runs of the supercell with the same settings, with the hole and without. There the hole's atom is a species of its own, and the others may have softer PAW files.", "The reference was calculated at its measured structure.", "The remaining notes are on the crystal's structure and ground state.", "In our tests on oxides, the gap in r²SCAN with a U missed measured ones by 0.5 eV on average, and was about as often too wide as too narrow."], "caution": "The crystal's structure or ground state is in some doubt; see the notes after the results.", "structure": {"cell": {"a": 9.114, "b": 5.726, "c": 4.563, "beta": 92.34}, "sites": [["Al", "4i", 0.2393, 0, 0.5107], ["W", "4g", 0, 0.272, 0], ["O", "4i", 0.0972, 0, 0.8008], ["O", "4i", 0.3849, 0, 0.2219], ["O", "8j", 0.1506, 0.2544, 0.3028]], "relaxed_in": "r²SCAN+U (U = 3 eV on W)", "starting_structure": "a measured one from the Crystallography Open Database"}, "values": {"binding_energy_from_the_valence_band_top_eV": 529.73, "binding_energy_shift_eV": -0.27, "initial_state_part_eV": -1.82, "screening_part_eV": 1.55, "binding_energy_from_the_valence_band_top_by_site_eV": {"O1": 529.53, "O2": 530.02, "O3": 529.68}, "binding_energy_shift_by_site_eV": {"O1": -0.47, "O2": 0.02, "O3": -0.32}, "initial_state_part_by_site_eV": {"O1": -1.94, "O2": -1.31, "O3": -2.02}, "screening_part_by_site_eV": {"O1": 1.47, "O2": 1.32, "O3": 1.7}, "counted_from": "the valence band's top", "reference_counted_from": "the Fermi level"}, "ground_state": {"method": "r²SCAN+U", "program": "our DFT code", "energy_above_hull_meV_per_atom": 0, "magnetic_order": "none"}, "notes_on_the_results": {"notes": ["The remaining notes are on the crystal's structure and ground state.", "One compound that might be among its lowest competing phases, W₈O₂₁ (from the Materials Project, space group Pbam, with 116 atoms in its primitive cell), went uncalculated, so the energy above the hull may be too low."]}, "run_times": {"this_property": ["Our DFT code, r²SCAN DFPT permittivity and Born charges with their ground state (12 atoms, 160 k-points, further k-points of its own for the field's response): 14 s on 16 vCPUs (AMD EPYC).", "pydefect, image-charge correction: 2 s on 4 vCPUs (Intel Xeon).", "Its runs, timed or not, include those on its reference."]}}